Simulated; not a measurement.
{"title": "The residual resistivity of Al3Hf (D022) with Al on sites of Hf, 6.2 for each 100 of all its sites, which is 25% of its Hf sites", "composition, at.%": {"Hf": 18.8, "Al": 81.2}, "the perfect crystal": "Al3Hf (D022), I4/mmm (139)", "series": ["The residual resistivity of Al3Hf (D022) with Al on sites of Hf", "The residual resistivity of Al3Hf (D022) with defects, about 6 for each 100 of all the crystal's sites", "The residual resistivity of aluminides with Al on sites of the other element, about 6 for each 100 of all the crystal's sites"], "method": "The Kubo–Greenwood formula, summed by our own script on the levels and velocities of plane-wave PAW DFT in VASP 6.6.1, in r²SCAN, PBEsol and LDA, all on structures that PBEsol relaxed at 400 eV on 2×2×2 k-points. Each method has one self-consistent run on each cell, on 8 other inequivalent k-points, at 400 eV, with a Gaussian smearing of 0.1 eV and the PBE PAW datasets Al and Hf_pv. The runs have no spin, and no moments were tried. A periodic cell conducts perfectly by itself, so each one's conductivity, as a mean over directions, was summed with an added scattering rate η of 0.1 to 0.5 eV (a Lorentzian's half width), and fitted to 1/(ρ + aη) + cη. The result is the cells' mean ρ, and the extrapolation is our own. The atoms are at rest, so it leaves out phonons, as well as grain boundaries, surfaces, spin–orbit coupling and localisation beyond the cell.", "structures found by": "Three supercells of different shapes each had 48 Hf and 144 Al sites. In each, 12 random Hf atoms were replaced by Al. Each cell was shaken and relaxed on the learned potential PET-MAD, and PBEsol then relaxed its atoms and its cell. The disorder is frozen in, and wasn't annealed. We didn't calculate whether the crystal would hold so much, or would hold it in this form, so a real film may instead have other defects, clusters or a second phase.", "our tests": "We compared about 680 of our results with about 3 defects for each 100 sites, in PBEsol, with the dilute limit by another method and program, which they needn't match exactly. In hosts with ample carriers, about 530 defects with no spin gave a median of 0.99 times that limit, with four fifths between 0.78 and 1.22 times, and all between 0.3 and 2.5. Another 70 weak scatterers, whose limit is under 5 µΩ·cm, gave 0.8 to 2.3 times, and 34 that were run with spin 0.2 to 1.9. In semimetals and other hosts with few carriers, 46 gave 0.1 to 3.3 times. That leaves out the cases that we call unresolved and ten whose guests lay in another place, and no larger amount was compared. The functionals share these errors, so their spread is no bound on them.", "lab check": "This method narrowly passed its lab check on crystals. r²SCAN (or PBEsol, for three with moments) was off by a factor of 1.32 on average, where our limit for passing is 1.35, against the measured residual resistivities of 21 crystals with 2 to 26% of vacancies or solutes. It gave 0.6 to 1.3 times the measured value, but 3.5 times for one nitride whose perfect crystal is unstable. It put in the right order all ten pairs that differ only in amount, and whose measured values differ by over 20%. None had interstitials or exchanged atoms, and none was of NiAl, TiN, Ru, Mo, Rh or Ir.", "results": {"r²SCAN": {"the residual resistivity, in µΩ·cm": 93.5, "the same from each cell alone, µΩ·cm": [102, 93.0, 85.4], "the same from η of 0.2 to 0.6 eV, µΩ·cm": 98.5, "the same for the perfect crystal, which should give zero, µΩ·cm": 1.1, "states at the Fermi level, per eV and atom": 0.33, "the perfect crystal's states there": 0.27}, "PBEsol": {"the residual resistivity, in µΩ·cm": 96.8, "the same from each cell alone, µΩ·cm": [106, 95.3, 89.7], "the same from η of 0.2 to 0.6 eV, µΩ·cm": 102, "the same for the perfect crystal, which should give zero, µΩ·cm": 1.4, "states at the Fermi level, per eV and atom": 0.36, "the perfect crystal's states there": 0.3}, "LDA": {"the residual resistivity, in µΩ·cm": 99.6, "the same from each cell alone, µΩ·cm": [109, 97.6, 92.6], "the same from η of 0.2 to 0.6 eV, µΩ·cm": 105, "the same for the perfect crystal, which should give zero, µΩ·cm": 1.4, "states at the Fermi level, per eV and atom": 0.36, "the perfect crystal's states there": 0.31}}, "the methods' range, as % of their mean": 6, "the resistivity over the number of defects for each 100 of all the sites, µΩ·cm": {"r²SCAN": 15, "PBEsol": 15, "LDA": 16}, "each element's rough share of the states at the Fermi level within the atoms' spheres, in r²SCAN, %": {"Hf": 65, "Al": 35}, "the relaxed cells, in PBEsol": {"density, g/cm³": 5.46, "the perfect crystal's density, g/cm³": 6.36, "swelling over the perfect crystal with as many sites, % by volume (unsure by 0.5 points or more)": -0.6, "the largest principal strain of any cell against the perfect crystal, at equal volumes, % (unsure by up to 2 points)": 2.8, "rms move of the atoms from their sites, Å": 0.07, "shortest and typical distance from an atom of the first element to the nearest of the second, Å": {"Hf–Hf": [3.79, 3.91], "Hf–Al": [2.73, 2.78], "Al–Al": [2.73, 2.77]}}, "the first cell": {"vectors, Å": [[-7.964, 7.922, -8.585], [4.0, 11.866, 8.554], [11.9, 3.973, -8.533]], "atoms, Å": [["Al", 3.92, 11.88, -12.84], ["Al", -6.02, 7.96, -6.45], ["Al", 11.87, 5.96, -6.42], ["Al", -1.98, 9.89, -8.52], ["Al", 0.02, 9.9, -10.66], ["Al", -1.93, 11.88, -10.67], ["Al", -4.01, 7.93, -4.34], ["Al", -2.02, 7.92, -6.4], ["Al", -4.07, 9.91, -6.41], ["Al", 9.89, 9.87, -8.58], ["Al", -0.06, 5.89, -2.2], ["Al", -2.02, 7.88, -2.2], ["Al", 0.0, 7.89, -4.25], ["Al", 2.01, 7.95, -6.34], ["Al", 0.04, 9.9, -6.32], ["Al", 1.98, 9.9, -8.52], ["Al", 3.89, 9.9, -10.71], ["Al", 1.94, 11.89, -10.66], ["Al", 11.87, 7.92, -4.22], ["Al", 1.91, 3.95, 2.13], ["Al", 11.85, 9.88, -6.42], ["Al", 1.97, 5.88, -4.25], ["Al", 1.99, 5.93, -0.05], ["Al", 4.04, 5.9, -2.08], ["Al", 2.0, 7.89, -2.11], ["Al", 3.96, 7.87, -4.2], ["Al", 5.97, 7.94, -6.38], ["Al", 4.0, 9.89, -6.36], ["Al", 5.89, 9.93, -12.87], ["Al", 5.93, 9.89, -8.59], ["Al", 7.92, 9.89, -10.74], ["Al", 5.9, 11.89, -10.72], ["Al", -4.0, 11.9, -4.32], ["Al", -2.02, 11.86, -6.37], ["Al", 3.89, 5.89, 2.15], ["Al", -2.03, 13.85, -8.49], ["Al", -0.02, 13.84, -10.61], ["Al", 6.02, 7.91, -2.04], ["Al", 7.95, 7.93, -4.23], ["Al", 9.91, 7.93, -6.41], ["Al", 7.94, 9.89, -6.4], ["Al", 2.02, 13.87, -8.47], ["Al", 3.91, 13.83, -10.65], ["Al", 1.88, 15.83, -10.61], ["Al", -2.02, 9.88, -4.29], ["Al", -1.98, 9.86, -0.06], ["Al", 0.04, 9.87, -2.12], ["Al", -1.97, 11.86, -2.2], ["Al", 0.02, 11.84, -4.16], ["Al", 2.02, 11.81, -6.35], ["Al", 0.04, 13.81, -6.31], ["Al", 11.91, 11.93, -4.23], ["Al", 1.92, 7.85, 2.11], ["Al", -0.05, 9.85, 2.1], ["Al", 1.99, 9.89, 0.05], ["Al", 4.03, 9.92, -2.04], ["Al", 2.05, 11.86, -2.07], ["Al", 3.99, 11.9, -4.23], ["Al", 5.97, 11.85, -6.41], ["Al", 4.02, 13.82, -6.43], ["Al", 5.93, 13.87, -8.57], ["Al", 7.87, 13.83, -10.75], ["Al", 5.95, 15.85, -10.69], ["Al", 5.99, 17.85, -8.61], ["Al", -4.01, 13.87, -2.25], ["Al", 13.91, 11.89, -2.16], ["Al", 3.96, 7.88, 0.03], ["Al", 3.96, 7.88, 4.19], ["Al", -2.03, 15.83, -6.38], ["Al", 3.92, 9.87, 2.14], ["Al", 5.94, 9.87, 0.1], ["Al", 7.91, 9.91, -2.03], ["Al", 5.98, 11.89, -2.1], ["Al", 7.93, 11.86, -4.26], ["Al", 9.9, 11.84, -6.42], ["Al", 7.95, 13.81, -6.46], ["Al", 0.04, 15.9, -4.29], ["Al", 2.0, 15.86, -6.41], ["Al", 0.04, 17.86, -6.36], ["Al", 9.9, 9.91, 0.06], ["Al", 11.88, 9.92, -2.07], ["Al", 9.83, 11.89, -2.08], ["Al", -1.94, 13.85, -4.29], ["Al", -1.95, 13.85, -0.12], ["Al", 0.07, 13.88, -2.17], ["Al", -1.96, 15.86, -2.27], ["Al", -0.01, 11.84, -0.02], ["Al", 11.9, 15.8, -4.33], ["Al", 1.95, 11.89, 2.1], ["Al", -0.02, 13.9, 2.03], ["Al", 1.99, 13.85, -4.24], ["Al", 1.98, 13.87, -0.06], ["Al", 4.06, 13.88, -2.13], ["Al", 2.08, 15.9, -2.18], ["Al", 3.98, 15.9, -8.56], ["Al", 3.99, 15.8, -4.35], ["Al", 6.05, 15.83, -6.49], ["Al", 4.02, 17.82, -6.51], ["Al", 2.02, 9.91, 4.22], ["Al", 13.88, 13.85, -0.06], ["Al", 3.96, 9.92, 6.3], ["Al", 13.86, 15.88, -2.19], ["Al", 3.95, 11.92, 4.19], ["Al", 5.97, 11.92, 2.22], ["Al", 3.9, 13.89, 2.14], ["Al", 5.98, 13.89, 0.04], ["Al", 7.92, 13.9, -2.11], ["Al", 5.98, 15.86, -2.15], ["Al", 7.95, 15.86, -4.3], ["Al", 9.88, 15.83, -6.47], ["Al", 7.97, 17.83, -6.52], ["Al", 5.95, 9.94, 4.27], ["Al", -1.97, 17.85, -0.06], ["Al", 0.11, 17.86, -2.22], ["Al", 6.02, 11.91, 6.36], ["Al", 0.06, 19.79, -4.27], ["Al", 9.95, 11.9, 2.13], ["Al", 8.05, 13.9, 2.2], ["Al", 9.94, 13.86, 0.0], ["Al", 11.87, 13.89, -2.15], ["Al", 9.9, 15.86, -2.14], ["Al", 11.9, 11.85, -0.01], ["Al", 4.03, 19.81, -4.33], ["Al", 6.04, 19.81, -6.51], ["Al", 11.97, 13.91, 2.1], ["Al", 11.85, 19.83, -4.31], ["Al", 1.96, 15.84, 2.08], ["Al", -3.99, 5.94, -6.46], ["Al", 2.02, 17.83, -0.02], ["Al", 4.03, 17.83, -2.14], ["Al", 2.09, 19.79, -2.15], ["Al", 9.9, 5.96, -8.57], ["Al", -0.08, 1.99, -2.23], ["Al", -2.05, 3.94, -2.2], ["Al", -0.05, 3.93, -4.33], ["Al", 5.98, 15.84, 2.19], ["Al", -0.06, 5.94, -6.38], ["Al", 1.98, 5.97, -8.51], ["Al", 7.93, 17.82, -2.16], ["Al", 1.97, 7.92, -10.7], ["Al", 7.96, 19.8, -4.31], ["Al", 9.91, 19.79, -6.48], ["Al", 7.9, 21.81, -6.49], ["Al", 6.0, 13.87, 4.29], ["Al", 1.97, 1.98, -0.03], ["Al", -3.86, 9.9, -10.73], ["Al", 2.0, 3.94, -2.17], ["Al", 4.03, 3.95, -4.21], ["Al", 5.98, 3.99, -6.39], ["Al", 4.04, 5.96, -6.34], ["Al", 5.94, 5.95, -8.55], ["Al", 11.89, 17.82, -2.17], ["Al", 5.91, 7.87, -10.72], ["Al", 0.0, 11.91, -12.85], ["Al", 9.93, 4.01, -6.43], ["Al", 7.93, 5.97, -6.4], ["Hf", 4.0, 11.86, 8.44], ["Hf", -1.91, 9.9, -12.86], ["Hf", -4.0, 7.95, -8.59], ["Hf", -2.03, 5.9, -4.33], ["Hf", 0.01, 7.94, -8.47], ["Hf", 1.95, 9.91, -12.9], ["Hf", -0.01, 3.94, -0.09], ["Hf", 3.96, 7.92, -8.54], ["Hf", -3.99, 11.84, -8.57], ["Hf", 6.0, 5.97, -4.2], ["Hf", 7.89, 7.93, -8.58], ["Hf", 1.96, 13.89, -12.79], ["Hf", 0.0, 11.88, -8.42], ["Hf", -0.04, 7.87, -0.05], ["Hf", 2.05, 9.89, -4.16], ["Hf", 3.96, 11.83, -8.55], ["Hf", 5.85, 13.89, -12.82], ["Hf", 13.79, 9.9, -4.25], ["Hf", 5.95, 9.87, -4.2], ["Hf", 7.91, 11.84, -8.62], ["Hf", -0.04, 15.81, -8.41], ["Hf", 9.93, 9.9, -4.18], ["Hf", 4.02, 11.92, 0.09], ["Hf", 5.99, 13.88, -4.31], ["Hf", 7.98, 15.82, -8.66], ["Hf", 7.89, 11.91, 0.1], ["Hf", 9.89, 13.85, -4.28], ["Hf", -0.02, 15.89, -0.14], ["Hf", 2.12, 17.85, -4.35], ["Hf", 1.9, 13.85, 4.2], ["Hf", 4.03, 15.85, 0.02], ["Hf", 5.95, 17.82, -4.37], ["Hf", 7.99, 19.87, -8.69], ["Hf", 7.93, 15.87, 0.07], ["Hf", 9.93, 17.81, -4.35], ["Hf", 11.93, 15.87, -0.03]]}, "run_times": ["relaxations with the learned potential PET-MAD, and not DFT, 4 runs (192 atoms): 24 to 50 s each on 4 vCPUs (AMD EPYC, Intel Xeon).", "PBEsol relaxation, in VASP, 4 runs (192 atoms): 427 to 967 s each on 32 vCPUs (AMD EPYC, Intel Xeon).", "r²SCAN single point with optical matrix elements, in VASP, 6 runs (192 atoms): 1,116 to 2,771 s each on 32 vCPUs (AMD EPYC).", "PBEsol single point with optical matrix elements, in VASP, 6 runs (192 atoms): 679 to 1,158 s each on 32 vCPUs (AMD EPYC, Intel Xeon).", "LDA single point with optical matrix elements, in VASP, 6 runs (192 atoms): 717 to 1,237 s each on 32 vCPUs (AMD EPYC, Intel Xeon)."]}